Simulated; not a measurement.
{"property": "hyperfine couplings of a paramagnetic defect, as ESR and ENDOR would see them", "host": "4H-SiC", "formula": "SiC", "defect": "Sc on a site of Si next to an interstitial C", "symbol": "Sc_Si–C_i", "charge": 0, "spin_S": "1/2", "lies_on": "the quasi-cubic site of Si", "method": "Every coupling is calculated by DFT, and not measured, in the plane-wave PAW program VASP 6.6.1 (a patched build), with the tensors as in Szász, Hornos, Marsman and Gali (Phys. Rev. B 88, 075202). Each is under its method's name: the screened hybrid HSE06; DD-PBE0, an unscreened hybrid with a share of 1/ε∞ = 0.151 of exact exchange (with ε∞ from r²SCAN in our DFT code); the meta-GGA r²SCAN; or the GGA PBEsol. With less exact exchange a trapped carrier tends to spread further. The cell has 160 sites, on r²SCAN's lattice from our DFT code, with the Γ point alone, a cutoff of 400 eV and the PAW files C, Sc_sv and Si_GW. The starting structure and the spin came from an earlier search over sites, shapes and spins, in r²SCAN and HSE06 in our DFT code. HSE06 relaxed it at that spin, aiming at forces under 0.05 eV/Å. Each method was then made self-consistent at that one structure and spin, from HSE06's orbitals. To show the one k-point's error, which is probably smaller in the hybrids, PBEsol was also run on a 2×2×2 Monkhorst–Pack mesh. The contact term includes VASP's perturbative term for the core's polarisation at C and Sc, which VASP finds with a GGA's potential in every method. It leaves out the frozen core's polarisation at Si. The calculation is scalar-relativistic, with no spin–orbit coupling, and so has no g shift and no orbital term. It has no vibrations either. Nuclear spins, moments and abundances are from EasySpin's table, after Stone (IAEA INDC(NDS)-0658 and 0650).", "lab_check": "For nuclei other than transition-metal guests' own, the method passed its check against 73 measured couplings of 45 centres: HSE06's median error in a coupling's size was 7%, with 65 within 30%. DD-PBE0's was 7%, r²SCAN's 10% and PBEsol's 19%. HSE06's median error in 16 measured quadrupole couplings' sizes was 8%, and 58 of 71 centres had the point group of their source's model. Signs weren't checked, and many of the measured values were read from abstracts or from others' tables. Another 8 measured centres have no finished calculation.", "known_error": "In tests in HSE06 on a few centres, the largest coupling of the atom with the most spin changed by up to 7% in a cell twice as large (5 centres, in SiC, AlN, Si₃N₄ and HfO₂), by up to 3% with a higher cutoff and finer grids (9 centres), and by under 1% when relaxed further (10). In the first two of those tests, weaker couplings changed by up to 11% and 6%. All of those were at the Γ point. For five more centres in smaller cells of InGaZnO₄, In₂O₃ and ZnO, three of them at a mean-value point, the higher cutoff and finer grids changed none by over 4%. In narrower gaps the spin reaches further, and the errors are larger: for Se⁺ in Si, in PBEsol, 512 sites on a mesh changed the nearest Si's coupling by about 20%, and a weaker one by over a factor of two. Each PAW file was tested on a few small radicals or free ions, against all-electron X2C in PySCF in the same functional, with the coupling's operator by our own code. Each isotope below has VASP's error in a for the worst test with s-like spin, and for the worst with pure p or d spin, whose a comes from polarisation alone, where there was such a test. Those errors are percentages of the all-electron HSE06 value, and a positive one lies on the side away from zero. With p or d spin, much of r²SCAN's and PBEsol's difference from HSE06 in a is this error in the core's treatment, so b and the atoms' spins compare the functionals more fairly. The field gradients weren't tested in that way. Quadrupole couplings of B, Zn, Ga, Ge and In may be somewhat off. Searching 61 defects again, with three times the random moves, found a lower state at 7 of their 183 stable charges (4%).", "definitions": "Couplings are for H = S·A·I, with the state's whole spin S, and include the sign of the isotope's magnetic moment. The isotropic part a is the contact term. The axial part b is half of the dipolar principal value of largest size, so an axial tensor has a + 2b along its axis and a − b across it. At g = 2, 28.0 MHz splits a line by 1 mT. Vzz is the electric field gradient's principal value of largest size, and η is |Vxx − Vyy|/|Vzz|. In the methods other than HSE06, b and Vzz are from the principal values whose axes lie nearest to HSE06's. An atom's spin is the net spin, in electrons, of all the space that is nearer to it than to any other atom, so a vacancy's is shared among its neighbours. The parts by angular momentum are those within its PAW sphere, which misses much of a diffuse orbital and can take in some of a neighbour's. Places are in Å from the defect's middle. They and the axes are in the Cartesian frame of the primitive cell below. A small v is a vacancy.", "structure_in_HSE06": {"in_words": "One Sc lies 0.43 Å from a 4-fold site of Si, with 6 C at 2.09 to 2.61 Å. One C lies 0.79 Å from a 4-fold site of C, with 1 C at 1.29 Å, 1 Si at 1.75 Å and 1 Sc at 2.18 Å. Those two atoms are 2.18 Å apart. Of the host's other atoms, these have drawn apart: Si–C from 1.89 to 2.82 Å.", "atoms_as_element_x_y_z_spin": ["C 0.33 0.19 1.02 0.23", "Sc -0.33 -0.19 -1.02 0.14", "C -0.77 -0.44 1.27 0.34", "Si 1.59 0.91 2.00 0.06", "C -0.31 1.89 -1.30 0.01", "C 1.48 -1.20 -1.30 0.01", "C -2.14 -1.23 -1.32 0.03", "Si -0.39 -2.13 1.95 0.02", "Si -2.04 0.73 1.95 0.02", "C -0.32 -0.18 -3.63 0.00", "C 1.30 2.61 1.30 0.00", "C 2.91 -0.17 1.30 0.00"]}, "spin_on_all_atoms_by_element": {"HSE06": {"C": 0.71, "Sc": 0.14, "Si": 0.14}, "DD-PBE0": {"C": 0.7, "Sc": 0.15, "Si": 0.15}, "r²SCAN": {"C": 0.71, "Sc": 0.14, "Si": 0.15}, "PBEsol": {"C": 0.68, "Sc": 0.15, "Si": 0.17}, "PBEsol on the mesh": {"C": 0.68, "Sc": 0.15, "Si": 0.17}}, "isotopes": {"¹³C": {"I": "1/2", "γ/2π_MHz/T": 10.708, "natural_abundance_percent": 1.07, "tests_on_radicals": {"with s-like spin": {"all_electron_a_in_HSE06_MHz": 288, "VASP's_error_percent": {"HSE06": 1, "r²SCAN": 9, "PBEsol": 5}}, "with pure p spin": {"all_electron_a_in_HSE06_MHz": 83.2, "VASP's_error_percent": {"HSE06": 5, "r²SCAN": 40, "PBEsol": 19}}, "VASP's_error_in_b_in_HSE06_percent": 3}}, "⁴⁵Sc": {"I": "7/2", "γ/2π_MHz/T": 10.359, "Q_barn": -0.22, "natural_abundance_percent": 100.0, "tests_on_radicals": {"with pure d spin": {"all_electron_a_in_HSE06_MHz": -230, "VASP's_error_percent": {"HSE06": 3, "r²SCAN": -24, "PBEsol": 4}}, "with s-like spin": {"all_electron_a_in_HSE06_MHz": 1569, "VASP's_error_percent": {"HSE06": -4, "r²SCAN": 1, "PBEsol": -4}}, "VASP's_error_in_b_in_HSE06_percent": 13}}, "²⁹Si": {"I": "1/2", "γ/2π_MHz/T": -8.465, "natural_abundance_percent": 4.6832, "tests_on_radicals": {"with s-like spin": {"all_electron_a_in_HSE06_MHz": -416, "VASP's_error_percent": {"HSE06": 1, "r²SCAN": -5, "PBEsol": 2}}, "with pure p spin": {"all_electron_a_in_HSE06_MHz": -145, "VASP's_error_percent": {"HSE06": 3, "r²SCAN": -15, "PBEsol": 8}}, "VASP's_error_in_b_in_HSE06_percent": -1}}}, "about_the_shells": "No symmetry was imposed on the runs. The approximate point group has those of the crystal's operations that keep the nearby atoms within 0.07 Å (0.2 Å in a flexible network, if its bonds match), and the main spins and their couplings within 15%, in HSE06 or on a mesh if one was run. Spins and tensors are averaged over it, since the supercell and its k-point often have less symmetry than the defect. Where they split like nuclei by more than that, the group found is too low. A shell is the nuclei of one element that lie about as far from the defect's middle and whose principal values match within about 5% of the largest, by symmetry or by chance. Its values are their mean, and its place, neighbours and axis are those of one of them. Only the defect's own atoms, those with the most spin and the most strongly coupled are given, and none that lies nearly as close to the defect's image in the next cell. The values are for one frozen structure, whose spin can be gathered on fewer atoms than ESR finds. A real centre that hops or tunnels between like distortions shows their average, and one on another of the host's sites may differ.", "approximate_point_group": "Cs", "shells": [{"nucleus": "¹³C", "count": 1, "role": "the defect's own", "place_Å": "0.33 0.19 1.02", "from_the_nearest_atom_with_the_most_spin_Å": 1.29, "neighbours": "1 C at 1.29 Å, 1 Si at 1.75 Å and 1 Sc at 2.18 Å", "spin_on_each_atom": {"HSE06": 0.227, "DD-PBE0": 0.225, "r²SCAN": 0.216, "PBEsol": 0.217, "PBEsol on the mesh": 0.212}, "spin_in_its_sphere_in_HSE06": {"s": 0.007, "p": 0.107}, "isotropic_a_MHz": {"HSE06": 23.9, "DD-PBE0": 22.6, "r²SCAN": 32.1, "PBEsol": 23.1, "PBEsol on the mesh": 22.4}, "core's_part_of_a_in_HSE06_MHz": -23.5, "axial_b_MHz": {"HSE06": 22.8, "DD-PBE0": 22.2, "r²SCAN": 22.6, "PBEsol": 20.2, "PBEsol on the mesh": 19.8}, "principal_values_in_HSE06_MHz": [69.6, 1.88, 0.27], "axis_of_b_in_HSE06": "0.11 0.06 0.99"}, {"nucleus": "⁴⁵Sc", "count": 1, "role": "the defect's own", "place_Å": "-0.33 -0.19 -1.02", "from_the_nearest_atom_with_the_most_spin_Å": 2.34, "neighbours": "6 C at 2.09 to 2.61 Å", "spin_on_each_atom": {"HSE06": 0.141, "DD-PBE0": 0.146, "r²SCAN": 0.143, "PBEsol": 0.155, "PBEsol on the mesh": 0.154}, "spin_in_its_sphere_in_HSE06": {"p": 0.005, "d": 0.141}, "isotropic_a_MHz": {"HSE06": -32.7, "DD-PBE0": -29.9, "r²SCAN": -22.6}, "core's_part_of_a_in_HSE06_MHz": -19.5, "axial_b_MHz": {"HSE06": 8.11, "DD-PBE0": 8.19, "r²SCAN": 7.88, "PBEsol": 7.99, "PBEsol on the mesh": 7.76}, "principal_values_in_HSE06_MHz": [-47.1, -34.5, -16.5], "axis_of_b_in_HSE06": "0.81 0.47 0.35", "quadrupole_coupling_eQVzz/h_MHz": {"HSE06": -31.5, "DD-PBE0": -31.1, "r²SCAN": -29.7, "PBEsol": -30.2, "PBEsol on the mesh": -30.5}, "η_in_HSE06": 0.71}, {"nucleus": "²⁹Si", "count": 1, "place_Å": "1.59 0.91 2.00", "from_the_nearest_atom_with_the_most_spin_Å": 2.82, "neighbours": "4 C at 1.75 to 1.86 Å", "spin_on_each_atom": {"HSE06": 0.055, "DD-PBE0": 0.055, "r²SCAN": 0.056, "PBEsol": 0.053, "PBEsol on the mesh": 0.054}, "spin_in_its_sphere_in_HSE06": {"s": 0.01, "p": 0.034, "d": 0.006}, "isotropic_a_MHz": {"HSE06": -83.5, "DD-PBE0": -80.4, "r²SCAN": -87.4, "PBEsol": -73.1, "PBEsol on the mesh": -75.9}, "axial_b_MHz": {"HSE06": -12.6, "DD-PBE0": -12.4, "r²SCAN": -12.6, "PBEsol": -11.8, "PBEsol on the mesh": -11.7}, "principal_values_in_HSE06_MHz": [-109, -71.3, -70.5], "axis_of_b_in_HSE06": "0.82 0.47 0.33"}, {"nucleus": "¹³C", "count": 1, "role": "the one with the most spin in HSE06", "place_Å": "-0.77 -0.44 1.27", "neighbours": "1 C at 1.29 Å, 2 Si at 1.86 Å and 1 Sc at 2.34 Å", "spin_on_each_atom": {"HSE06": 0.336, "DD-PBE0": 0.32, "r²SCAN": 0.332, "PBEsol": 0.281, "PBEsol on the mesh": 0.282}, "spin_in_its_sphere_in_HSE06": {"s": 0.011, "p": 0.16}, "isotropic_a_MHz": {"HSE06": 44.7, "DD-PBE0": 39.0, "r²SCAN": 59.6, "PBEsol": 29.5, "PBEsol on the mesh": 29.9}, "core's_part_of_a_in_HSE06_MHz": -33.9, "axial_b_MHz": {"HSE06": 30.6, "DD-PBE0": 29.1, "r²SCAN": 31.0, "PBEsol": 25.0, "PBEsol on the mesh": 25.1}, "principal_values_in_HSE06_MHz": [106, 14.3, 14.0], "axis_of_b_in_HSE06": "0.25 0.14 0.96"}, {"nucleus": "¹³C", "count": 2, "place_Å": "-0.31 -1.97 3.82", "from_the_nearest_atom_with_the_most_spin_Å": 3.01, "neighbours": "4 Si at 1.87 to 1.89 Å", "spin_on_each_atom": {"HSE06": 0.019, "DD-PBE0": 0.019, "r²SCAN": 0.02, "PBEsol": 0.019, "PBEsol on the mesh": 0.019}, "spin_in_its_sphere_in_HSE06": {"s": 0.002, "p": 0.01}, "isotropic_a_MHz": {"HSE06": 15.1, "DD-PBE0": 14.8, "r²SCAN": 16.6, "PBEsol": 14.6, "PBEsol on the mesh": 13.6}, "core's_part_of_a_in_HSE06_MHz": -1.66, "axial_b_MHz": {"HSE06": 1.99, "DD-PBE0": 1.97, "r²SCAN": 2.09, "PBEsol": 1.9, "PBEsol on the mesh": 1.92}, "principal_values_in_HSE06_MHz": [19.1, 13.2, 13.0], "axis_of_b_in_HSE06": "0.09 -0.40 0.91"}, {"nucleus": "²⁹Si", "count": 1, "place_Å": "-1.95 -1.12 -3.13", "from_the_nearest_atom_with_the_most_spin_Å": 4.6, "neighbours": "4 C at 1.83 to 1.95 Å", "spin_on_each_atom": {"HSE06": 0.01, "DD-PBE0": 0.011, "r²SCAN": 0.011, "PBEsol": 0.012, "PBEsol on the mesh": 0.012}, "spin_in_its_sphere_in_HSE06": {"s": 0.002, "p": 0.004, "d": 0.003}, "isotropic_a_MHz": {"HSE06": -14.7, "DD-PBE0": -15.3, "r²SCAN": -16.0, "PBEsol": -16.7, "PBEsol on the mesh": -17.7}, "axial_b_MHz": {"HSE06": -1.78, "DD-PBE0": -1.84, "r²SCAN": -1.9, "PBEsol": -1.97, "PBEsol on the mesh": -1.88}, "principal_values_in_HSE06_MHz": [-18.3, -13.1, -12.8], "axis_of_b_in_HSE06": "-0.17 -0.10 0.98"}, {"nucleus": "¹³C", "count": 1, "place_Å": "-2.14 -1.23 -1.32", "from_the_nearest_atom_with_the_most_spin_Å": 3.03, "neighbours": "3 Si at 1.81 to 1.83 Å and 1 Sc at 2.11 Å", "spin_on_each_atom": {"HSE06": 0.034, "DD-PBE0": 0.036, "r²SCAN": 0.037, "PBEsol": 0.041, "PBEsol on the mesh": 0.041}, "spin_in_its_sphere_in_HSE06": {"s": 0.001, "p": 0.016}, "isotropic_a_MHz": {"HSE06": 5.96, "DD-PBE0": 5.38, "r²SCAN": 9.12, "PBEsol": 4.57, "PBEsol on the mesh": 5.04}, "core's_part_of_a_in_HSE06_MHz": -3.25, "axial_b_MHz": {"HSE06": 3.71, "DD-PBE0": 3.81, "r²SCAN": 3.91, "PBEsol": 4.06, "PBEsol on the mesh": 4.01}, "principal_values_in_HSE06_MHz": [13.4, 2.35, 2.15], "axis_of_b_in_HSE06": "0.32 0.18 0.93"}, {"nucleus": "¹³C", "count": 1, "place_Å": "1.28 0.73 3.83", "from_the_nearest_atom_with_the_most_spin_Å": 3.49, "neighbours": "4 Si at 1.86 to 1.91 Å", "spin_on_each_atom": {"HSE06": 0.015, "DD-PBE0": 0.015, "r²SCAN": 0.015, "PBEsol": 0.017, "PBEsol on the mesh": 0.016}, "spin_in_its_sphere_in_HSE06": {"s": 0.001, "p": 0.008}, "isotropic_a_MHz": {"HSE06": 7.32, "DD-PBE0": 7.18, "r²SCAN": 8.15, "PBEsol": 6.8, "PBEsol on the mesh": 6.96}, "core's_part_of_a_in_HSE06_MHz": -1.49, "axial_b_MHz": {"HSE06": 1.8, "DD-PBE0": 1.84, "r²SCAN": 1.85, "PBEsol": 1.88, "PBEsol on the mesh": 1.75}, "principal_values_in_HSE06_MHz": [10.9, 5.63, 5.41], "axis_of_b_in_HSE06": "0.34 0.20 0.92"}], "agreement_between_methods": {"about": "Each is against HSE06. The overlap is 1 − Σ|s − s′|/Σ(|s| + |s′|) over all atoms, and is 1 where their spins are the same. The counts and the mean are over the shells above that have a principal value of 5 MHz or more in HSE06, and the mean is of the changes' sizes, in the principal value whose axis lies nearest to that of HSE06's largest.", "DD-PBE0": {"overlap_of_the_atoms'_spins": 0.98, "shells_with_the_same_sign_of_a": "8 of 8", "same_strongest_shell": true, "mean_change_in_the_largest_principal_value_percent": 4}, "r²SCAN": {"overlap_of_the_atoms'_spins": 0.98, "shells_with_the_same_sign_of_a": "8 of 8", "same_strongest_shell": false, "mean_change_in_the_largest_principal_value_percent": 13}, "PBEsol": {"overlap_of_the_atoms'_spins": 0.93, "shells_with_the_same_sign_of_a": "8 of 8", "same_strongest_shell": true, "mean_change_in_the_largest_principal_value_percent": 10}}, "host_crystal": {"space_group": "P6_3mc", "primitive_cell_Å": ["3.0779 0.0000 0.0000", "-1.5390 2.6655 0.0000", "0.0000 0.0000 10.0772"], "supercell_matrix": [[0, 4, 0], [2, -1, -1], [-5, -2, 0]], "nearest_image_Å": 12.3}, "run_times": ["a rough start in PBEsol or PBEsol+U, an HSE06 relaxation, and the couplings in HSE06 and then in the three other methods, and in PBEsol on a mesh, in VASP (161 atoms): 4,411 s on 16 vCPUs (AMD EPYC)."]}